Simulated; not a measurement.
{"formula": "Rb4BaU3O12", "space_group": "Im-3m", "property": "spin–orbit splittings at the band edges", "method": {"name": "r²SCAN with spin–orbit coupling", "program": "dft", "known_error": "In our tests on 11 semiconductors with no atom heavier than tellurium, r²SCAN's split-off energies were typically 5% under the measured ones (in Carrier and Wei, arXiv:cond-mat/0403409), while its gaps are usually too narrow, and its spin splittings have had only one test against measurement (Sakano et al., arXiv:1205.3005)."}, "notes": ["The bands, and so the gap, were made self-consistent with spin–orbit coupling, with no atom moved.", "The crystal has an inversion, which with time reversal keeps every level twofold, so no band's spins are split.", "The remaining notes are on the crystal's structure and ground state.", "Where empty 5f levels set the gap, that in r²SCAN can be far narrower than a hybrid functional's, and we haven't tested it against measurement.", "With spin–orbit coupling a gap in r²SCAN is usually too narrow, so it needn't be nearer the real one than the gap without."], "caution": "Some of these results are doubtful; see the notes after them.", "structure": {"cell": {"a": 8.884}, "sites": [["Rb", "8c", 0.25, 0.25, 0.25], ["Ba", "2a", 0, 0, 0], ["U", "6b", 0, 0.5, 0.5], ["O", "12d", 0.25, 0, 0.5], ["O", "12e", 0.2854, 0, 0]], "relaxed_in": "r²SCAN", "starting_structure": "a calculated one from the Alexandria database"}, "values": {"r²SCAN_gap_without_the_coupling_eV": 2.2, "r²SCAN_gap_with_the_coupling_eV": 1.64, "valence_top_at": "Γ", "conduction_bottom_at": "H", "valence_spin_splitting_meV": 0, "valence_spin_splitting_coefficient_α_eV_Å": 0, "conduction_spin_splitting_meV": 0, "conduction_spin_splitting_coefficient_α_eV_Å": 0}, "ground_state": {"method": "r²SCAN", "program": "dft", "energy_above_hull_meV_per_atom": 20, "magnetic_order": "none"}, "notes_on_the_results": {"notes": ["Without the coupling, the valence edge at Γ is a threefold level. With it, the second pair of levels there lies under 1 meV lower than the first, and the third 734 meV lower. The closest fit to one threefold level has a split-off energy of 734 meV. That doesn't count as a value, since without the coupling another level lies 324 meV lower, and the coupling here may be strong enough to mingle the two.", "Without the coupling, the conduction edge at H has three levels within 42 meV. With it, the second pair of levels there lies 135 meV higher than the first, and the third 135 meV higher. The closest fit to one threefold level has a split-off energy of 130 meV. That doesn't count as a value, since they may be unrelated f levels of U."]}, "run_times": {"this_property": ["r²SCAN+SOC single point with band energies (20 atoms, 3×3×3 k-mesh, with a search for the band edges over many further k-points): 13 s on 16 vCPUs (Intel Xeon)."]}}